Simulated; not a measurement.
{"formula": "VMn5Al4", "space_group": "P4/mmm", "property": "magnetocrystalline anisotropy and orbital moments", "method": {"name": "r²SCAN with spin–orbit coupling, in the projected form, by second variation, summed by tetrahedra", "program": "dft", "known_error": "On 20 ferromagnetic metals in our tests, given their measured structures and orders, it had the measured easy direction for 16 and the anisotropy constant within a factor of two for 10, but another order can reverse its sign. r²SCAN has no unique form for spins that can tilt. On 60 random magnets with small cells, in the DFT code but with smearing, older PAW data and coarser k-meshes, the spin–orbit part in its multicollinear form, which we trust less, differed from the projected form's by a median of 21%, and had the other sign for 6. In the projected form, second variation came within 10% of self-consistent runs for 56 of the 58 of those that had both."}, "notes": ["The anisotropy is for 0 K, and includes the dipolar energy. We haven't tested the orbital moments against measurements.", "The remaining notes are on the crystal's structure and ground state.", "r²SCAN can give a metal moments that are too large, or that the real one lacks, and can choose the wrong order.", "r²SCAN's large moments on Mn made several metals' volumes over 5% too large in our tests."], "structure": {"cell": {"a": 3.071, "c": 14.857}, "sites": [["V", "1a", 0, 0, 0], ["Mn", "1d", 0.5, 0.5, 0.5], ["Mn", "2h", 0.5, 0.5, 0.0958], ["Mn", "2h", 0.5, 0.5, 0.3001], ["Al", "2g", 0, 0, 0.198], ["Al", "2g", 0, 0, 0.4001]], "relaxed_in": "r²SCAN", "starting_structure": "a calculated one from the Alexandria database"}, "values": {"anisotropy_constant_MJ_per_m3": -0.096, "anisotropy_energy_meV_per_magnetic_atom": -0.014, "easy_plane_at_right_angles_to": "c", "direction_is_clear_of_the_k_point_error": true, "field_that_turns_it_out_of_the_plane_T": 0.2, "spin_magnetisation_T": 1.19, "orbital_moments_μB": {"spins along c": {"V": -0.021, "Mn1": 0.018, "Mn2": 0.011, "Mn3": 0.016}, "spins along a": {"V": -0.02, "Mn1": 0.02, "Mn2": 0.011, "Mn3": 0.02}}}, "ground_state": {"method": "r²SCAN", "program": "dft", "energy_above_hull_meV_per_atom": 51, "magnetic_order": "ferrimagnetic"}, "notes_on_the_results": {"notes": ["In the calculated order, spins are opposed in all of the Mn2–V pairs at 2.60 Å and in none of the Mn2–Mn2 pairs at 2.85 Å. An element's sites are numbered as they come in the structure. The real crystal's pattern can be another.", "Spin–orbit coupling is added to the collinear state by second variation. In r²SCAN the spin moments within atomic spheres are V −1.92, Mn1 3.32, Mn2 3.34, Mn3 3.36, Al1 −0.10, Al2 −0.09 μB. The magnetic atoms are taken to be those of V, Mn1, Mn2 and Mn3.", "The spins lie in the plane at right angles to c. Along c they cost 0.0141 meV per magnetic atom more, so K = −0.096 MJ/m³, to within about 0.010 from the k-points and how they are summed.", "In meV per magnetic atom, the energy along a less that along c is made of −0.0165 from spin–orbit coupling in second variation with smearing, +0.0001 from removing the smearing and +0.0023 from the dipolar fields between the atoms (without a sample's shape). Half the change in each element's spin–orbit energy is V −0.0017, Mn −0.0148, Al +0.0003. That splits what two elements cause together equally between them, and would add up to the first part if second order were exact.", "Orbital moments are means over a site's atoms, projected on orthogonalised (Löwdin) atomic orbitals, in second variation, and positive where parallel to the atom's spin.", "As a magnet it has no easy axis, and so no magnetic hardness.", "The dipolar part is summed over the spin density of the run without spin–orbit coupling. It leaves out each atom's field on itself, taking an atom to be all the points that lie nearest to it.", "In its projected form, r²SCAN sees the spin density only along the direction that is being tested, so a tilt of the spins away from that direction has no exchange field.", "The finest k-mesh has 2,304 points. The directions' energies are summed on it by tetrahedra, which have no smearing but converge more slowly with the k-mesh. The density, the spin and orbital moments and the elements' shares have a Gaussian smearing of 0.1 eV. The PAW data and the cutoff, of 528 eV, are the defaults of the DFT code."]}, "run_times": {"this_property": ["r²SCAN single point (10 atoms, 288 k-points, spin-polarised): 17 s on 4 vCPUs (Intel Xeon).", "NumPy and SciPy, dipolar sum over the spin density: 5 s on 4 vCPUs (Intel Xeon).", "r²SCAN single point with force-theorem magnetic anisotropy, continued from the converged state (10 atoms, 288 k-points, 2,304-point k-mesh for the non-self-consistent bands, spin-polarised): 2.4 min on 4 vCPUs (Intel Xeon).", "Together these used 11 vCPU-minutes."]}}